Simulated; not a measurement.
{"formula": "Rb3LiZn2F8", "space_group": "P-3m1", "property": "Bader charges", "method": {"name": "r²SCAN, with Bader's analysis of the density", "program": "our DFT code", "known_error": "In our tests on over 100 crystals, our DFT code's and VASP's mean charges of an element differed by 0.01 e in the median, and by about 0.3 e at most, in perchlorates, where our DFT code's match a calculation with all the electrons."}, "notes": ["A Bader charge is not an oxidation state: in a salt it's usually smaller, and in an alloy it also counts how the atoms share the space.", "Our own script averages the atoms' charges, and gives any maximum of the density on a bond between two like atoms of a non-metal or metalloid to those atoms.", "The remaining notes are on the crystal's structure and ground state.", "The gap of a halide in r²SCAN is typically 25 to 35% too narrow, by our tests."], "values": {"mean_charges_e": {"Rb": 0.91, "Li": 0.93, "Zn": 1.43, "F": -0.81}, "mean_basin_volumes_Å3": {"Rb": 24.3, "Li": 3.2, "Zn": 11.1, "F": 16.1}}, "structure": {"cell": {"a": 5.837, "c": 7.706}, "sites": [["Rb", "1a", 0, 0, 0], ["Rb", "2d", "1/3", "2/3", 0.359], ["Li", "1b", 0, 0, 0.5], ["Zn", "2d", "1/3", "2/3", 0.7769], ["F", "2d", "1/3", "2/3", 0.0168], ["F", "6i", 0.1631, 0.8369, 0.6686]], "relaxed_in": "r²SCAN", "starting_structure": "a calculated one from the Alexandria database"}, "ground_state": {"method": "r²SCAN", "program": "our DFT code", "energy_above_hull_meV_per_atom": 83, "magnetic_order": "none"}, "run_times": {"this_property": ["Our DFT code, r²SCAN single point with Bader charges (14 atoms, 240 k-points): 22 s on 4 vCPUs (Intel Xeon)."]}}